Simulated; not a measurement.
{"material": "amorphous B₀.₇Y₀.₃O₁.₅ on GaN", "family": "amorphous insulators on GaN and silicon carbide", "design": {"channel": "GaN", "host": "B", "guest": "Y", "share": 0.3, "nitrogen": 0}, "what": "one cell of amorphous B₀.₇Y₀.₃O₁.₅", "formula": "Y15B35O75", "method": "Quenched from the melt with the learned potential PET-MAD, which also gave the vibrations, and relaxed with its cell in r²SCAN (our DFT code). The gap with vibrations is from one snapshot, so its difference from the gap at rest is noisy. A gap is at Γ. It passes over one filled level for every 20 anions, and up to as many empty ones that are spread over fewer than ten atoms. The optical permittivity is from r²SCAN in VASP.", "check_against_measurements": {"summary": "Barriers for holes were compared with 18 photoemission values from three groups, mostly of simple oxides on GaN. A change of insulator within one group's values was 0.63 eV off, against 1.03 eV for predicting no change, but among the metal oxides alone it was hardly better than predicting no change. Barriers for electrons failed the same check (1.6 eV off, no better than no change), and oxynitrides, the interface's own dipole and the other properties are unchecked.", "properties": {"barrier for holes": {"bar": "missed, with an error in a change of 0.63 eV, where 0.5 was allowed and predicting no change gives 1.03", "least_change_taken_as_resolved": "0.65 eV"}}, "failed": {"barrier for electrons": "an error in a change of 1.63 eV, against a bar of 0.50 and 1.60 for predicting no change"}}, "known_limit": "Against 12 measured cases on GaN and SiC, ten of this method's conduction edges were within about 0.8 eV, as often high as low. MgO's was about 3 eV too low, and that of an oxide of Al and Ti 1.5 eV too high. So a change in the barrier for electrons between insulators was no better than predicting none.", "caveats": ["By our own rule, a cell is partly crystallised if its cations' strongest Bragg peak is over half a perfect crystal's. Glassy ones have 0.15 to 0.4 of it, and some lie between.", "The hybrid's gaps of these glasses can miss those of real films by about 2 eV either way. Silica's is 9.9 eV against a measured 8.9 (Afanas'ev and Stesmans, 2000), and MgO's barriers on GaN are 2.3 eV for holes and 0.1 for electrons, against a measured 1.2 and 2.8 (Supardan and colleagues, 2019)."], "quench_ps": 14.7, "partly_crystallised": false, "density_g_cm3": 3.015, "optical_permittivity_zz": 2.658, "gap_ev": {"r2scan": 5.185, "hse06": 6.321, "dielectric_dependent_pbe0": 8.304, "dielectric_dependent_pbe0_with_vibrations": 8.173}, "cations": {"B": {"anions_around": 3.0, "median_bond_angstrom": 1.373}, "Y": {"anions_around": 6.867, "median_bond_angstrom": 2.323}}, "largest_force_left_ev_angstrom": 0.03, "structure_from_learned_potential": {"lattice_angstrom": [[11.766, 0.0, 0.0], [0.0, 11.766, 0.0], [0.0, 0.0, 11.766]], "sites_fractional": [["B", 0.9505, 0.9552, 0.3851], ["O", 0.3054, 0.2388, 0.9964], ["O", 0.1546, 0.1169, 0.9341], ["O", 0.8381, 0.977, 0.0879], ["B", 0.3548, 0.2616, 0.8921], ["B", 0.4621, 0.5214, 0.1683], ["O", 0.6029, 0.871, 0.0797], ["Y", 0.4206, 0.7086, 0.3879], ["B", 0.6131, 0.0482, 0.3331], ["B", 0.0323, 0.5046, 0.5118], ["Y", 0.7427, 0.865, 0.221], ["O", 0.9082, 0.081, 0.8691], ["O", 0.2712, 0.8083, 0.0167], ["O", 0.4433, 0.6141, 0.5555], ["O", 0.3237, 0.9712, 0.8281], ["B", 0.4498, 0.0604, 0.1904], ["B", 0.7757, 0.3648, 0.1845], ["O", 0.7785, 0.4728, 0.216], ["B", 0.3889, 0.5722, 0.6458], ["B", 0.8267, 0.5096, 0.8038], ["O", 0.7735, 0.3512, 0.0635], ["Y", 0.7361, 0.5577, 0.0456], ["O", 0.2686, 0.3199, 0.2215], ["O", 0.0451, 0.7012, 0.3092], ["O", 0.8693, 0.1728, 0.0666], ["O", 0.3009, 0.9216, 0.6406], ["O", 0.1402, 0.7014, 0.1236], ["Y", 0.1966, 0.0871, 0.7366], ["O", 0.5599, 0.3918, 0.5573], ["O", 0.2628, 0.9913, 0.3855], ["Y", 0.6134, 0.8618, 0.5774], ["O", 0.452, 0.5177, 0.7291], ["O", 0.0142, 0.4286, 0.4256], ["B", 0.8112, 0.2579, 0.0061], ["O", 0.1222, 0.4197, 0.8393], ["O", 0.6316, 0.5997, 0.8853], ["O", 0.6288, 0.9368, 0.3512], ["O", 0.343, 0.0217, 0.2027], ["O", 0.8053, 0.8268, 0.5753], ["B", 0.0752, 0.3228, 0.8042], ["Y", 0.4654, 0.9071, 0.9371], ["O", 0.0506, 0.7134, 0.8608], ["O", 0.7712, 0.7086, 0.3156], ["Y", 0.6316, 0.5618, 0.5983], ["B", 0.8974, 0.2055, 0.8325], ["B", 0.6673, 0.8022, 0.013], ["Y", 0.1128, 0.2842, 0.5188], ["B", 0.5943, 0.0762, 0.0352], ["B", 0.2656, 0.4103, 0.1412], ["Y", 0.0769, 0.7643, 0.4945], ["O", 0.6143, 0.7109, 0.4518], ["O", 0.341, 0.8361, 0.2802], ["O", 0.1161, 0.9014, 0.1092], ["O", 0.2181, 0.1272, 0.528], ["O", 0.4402, 0.861, 0.5063], ["O", 0.0062, 0.0518, 0.6921], ["B", 0.2208, 0.4736, 0.6194], ["O", 0.0236, 0.9375, 0.4611], ["O", 0.5534, 0.5309, 0.0928], ["B", 0.7959, 0.0814, 0.0873], ["B", 0.1747, 0.8076, 0.0865], ["O", 0.7506, 0.7393, 0.0625], ["O", 0.3291, 0.2062, 0.7932], ["O", 0.9648, 0.1792, 0.5354], ["O", 0.8432, 0.939, 0.7406], ["B", 0.3324, 0.8559, 0.545], ["B", 0.3164, 0.7138, 0.9618], ["O", 0.9787, 0.7996, 0.6854], ["B", 0.704, 0.2369, 0.3353], ["B", 0.5856, 0.1446, 0.609], ["O", 0.5357, 0.1971, 0.5152], ["O", 0.5794, 0.1994, 0.7112], ["O", 0.2589, 0.7764, 0.5028], ["O", 0.6044, 0.0502, 0.9246], ["Y", 0.9036, 0.5614, 0.3314], ["O", 0.1034, 0.4696, 0.5999], ["Y", 0.0201, 0.026, 0.0286], ["O", 0.9704, 0.6016, 0.1497], ["B", 0.377, 0.9313, 0.7327], ["B", 0.9461, 0.9966, 0.7865], ["O", 0.4337, 0.3467, 0.8837], ["Y", 0.7135, 0.0864, 0.7819], ["Y", 0.4362, 0.3284, 0.6909], ["O", 0.2804, 0.379, 0.5911], ["O", 0.8701, 0.5238, 0.9022], ["B", 0.0505, 0.6726, 0.1959], ["O", 0.645, 0.3188, 0.3922], ["B", 0.2256, 0.0961, 0.4174], ["B", 0.6357, 0.7014, 0.8283], ["O", 0.4844, 0.0699, 0.0772], ["B", 0.0197, 0.802, 0.8029], ["O", 0.6825, 0.1085, 0.1036], ["B", 0.2092, 0.2219, 0.2263], ["O", 0.9847, 0.608, 0.5096], ["O", 0.17, 0.4446, 0.0953], ["O", 0.8652, 0.1965, 0.7121], ["O", 0.4524, 0.5741, 0.2677], ["B", 0.8718, 0.8524, 0.6609], ["O", 0.7501, 0.5654, 0.452], ["O", 0.165, 0.1689, 0.128], ["B", 0.7109, 0.6641, 0.4048], ["O", 0.1089, 0.2574, 0.711], ["O", 0.7888, 0.2427, 0.8935], ["O", 0.6444, 0.8021, 0.8959], ["O", 0.4887, 0.9064, 0.7351], ["Y", 0.4462, 0.5293, 0.9292], ["O", 0.7807, 0.4957, 0.7089], ["O", 0.9825, 0.2793, 0.8663], ["O", 0.2688, 0.6114, 0.9444], ["B", 0.2101, 0.176, 0.0153], ["O", 0.6459, 0.0462, 0.605], ["O", 0.6328, 0.7143, 0.714], ["B", 0.3148, 0.9444, 0.2901], ["O", 0.4269, 0.7259, 0.9266], ["O", 0.3725, 0.4603, 0.1155], ["O", 0.1863, 0.1782, 0.3359], ["O", 0.0191, 0.916, 0.8471], ["B", 0.9482, 0.1458, 0.6403], ["O", 0.5177, 0.0915, 0.2778], ["Y", 0.0892, 0.5528, 0.9661], ["B", 0.58, 0.3047, 0.4872], ["O", 0.7753, 0.2704, 0.2499], ["O", 0.6974, 0.1247, 0.3599], ["O", 0.8823, 0.9647, 0.3047], ["O", 0.2698, 0.5728, 0.6534]]}, "structure_after_r2scan": {"lattice_angstrom": [[11.531, -0.009, -0.18], [-0.009, 12.174, -0.091], [-0.18, -0.091, 11.426]], "sites_fractional": [["B", 0.9621, 0.9703, 0.4037], ["O", 0.3064, 0.2477, 0.9985], ["O", 0.1613, 0.1157, 0.9322], ["O", 0.8464, 0.9826, 0.0977], ["B", 0.3589, 0.2691, 0.8941], ["B", 0.4692, 0.523, 0.1722], ["O", 0.6119, 0.8707, 0.0873], ["Y", 0.409, 0.7107, 0.3838], ["B", 0.6163, 0.0487, 0.3402], ["B", 0.029, 0.4976, 0.515], ["Y", 0.7568, 0.8688, 0.2321], ["O", 0.9085, 0.0764, 0.8682], ["O", 0.2643, 0.8003, 0.0141], ["O", 0.4322, 0.6156, 0.5525], ["O", 0.3334, 0.9782, 0.8295], ["B", 0.4473, 0.0525, 0.1893], ["B", 0.7756, 0.3586, 0.1837], ["O", 0.78, 0.4631, 0.2182], ["B", 0.383, 0.5711, 0.6447], ["B", 0.8248, 0.5066, 0.804], ["O", 0.7723, 0.3439, 0.0605], ["Y", 0.7531, 0.5704, 0.057], ["O", 0.2713, 0.3262, 0.2256], ["O", 0.0257, 0.7077, 0.3042], ["O", 0.8726, 0.1717, 0.0692], ["O", 0.2996, 0.9256, 0.6381], ["O", 0.1238, 0.701, 0.1172], ["Y", 0.2052, 0.0901, 0.7329], ["O", 0.5555, 0.3944, 0.5505], ["O", 0.2644, 0.9986, 0.3839], ["Y", 0.6149, 0.8657, 0.5682], ["O", 0.4544, 0.5189, 0.7265], ["O", 0.0052, 0.4247, 0.4253], ["B", 0.811, 0.252, 0.0053], ["O", 0.1211, 0.4115, 0.8422], ["O", 0.6415, 0.6084, 0.8873], ["O", 0.6387, 0.9415, 0.361], ["O", 0.3389, 0.0122, 0.1932], ["O", 0.8134, 0.8305, 0.5539], ["B", 0.0742, 0.3158, 0.8065], ["Y", 0.4705, 0.9007, 0.9395], ["O", 0.0496, 0.7155, 0.8634], ["O", 0.7598, 0.7021, 0.304], ["Y", 0.6225, 0.5649, 0.595], ["B", 0.8973, 0.1979, 0.8306], ["B", 0.6773, 0.8057, 0.0168], ["Y", 0.11, 0.2814, 0.5171], ["B", 0.5975, 0.072, 0.0384], ["B", 0.2703, 0.4143, 0.1444], ["Y", 0.0666, 0.7638, 0.4956], ["O", 0.6067, 0.7134, 0.4469], ["O", 0.3244, 0.8372, 0.2779], ["O", 0.1132, 0.896, 0.1101], ["O", 0.2283, 0.1325, 0.5333], ["O", 0.4356, 0.8594, 0.502], ["O", 0.0102, 0.0468, 0.6921], ["B", 0.215, 0.4684, 0.626], ["O", 0.0412, 0.9396, 0.4743], ["O", 0.5621, 0.5376, 0.0983], ["B", 0.8014, 0.083, 0.0955], ["B", 0.1666, 0.8027, 0.0834], ["O", 0.7664, 0.7482, 0.0643], ["O", 0.3379, 0.2096, 0.7933], ["O", 0.9692, 0.1654, 0.5273], ["O", 0.8409, 0.9393, 0.7297], ["B", 0.3272, 0.8571, 0.5429], ["B", 0.3151, 0.7101, 0.9608], ["O", 0.9773, 0.7994, 0.6839], ["B", 0.6996, 0.2361, 0.3331], ["B", 0.5777, 0.1492, 0.6029], ["O", 0.5232, 0.205, 0.5105], ["O", 0.5831, 0.2029, 0.709], ["O", 0.2504, 0.7779, 0.5043], ["O", 0.6108, 0.042, 0.9261], ["Y", 0.8975, 0.5604, 0.3347], ["O", 0.0951, 0.4579, 0.6085], ["Y", 0.0269, 0.026, 0.0305], ["O", 0.9521, 0.6016, 0.1421], ["B", 0.3818, 0.9349, 0.7313], ["B", 0.9467, 0.9937, 0.7848], ["O", 0.4347, 0.3552, 0.8865], ["Y", 0.7091, 0.0822, 0.7776], ["Y", 0.44, 0.3307, 0.6907], ["O", 0.2779, 0.3796, 0.5936], ["O", 0.8753, 0.5209, 0.9042], ["B", 0.0324, 0.6755, 0.1889], ["O", 0.6312, 0.3158, 0.3799], ["B", 0.2338, 0.1015, 0.4194], ["B", 0.6436, 0.7056, 0.8275], ["O", 0.4848, 0.0638, 0.0752], ["B", 0.0185, 0.8026, 0.8065], ["O", 0.6853, 0.1057, 0.1125], ["B", 0.2144, 0.2297, 0.2286], ["O", 0.9925, 0.6021, 0.511], ["O", 0.1717, 0.4532, 0.1015], ["O", 0.8664, 0.1871, 0.7055], ["O", 0.4537, 0.5756, 0.2731], ["B", 0.873, 0.8545, 0.651], ["O", 0.7433, 0.5706, 0.4494], ["O", 0.1692, 0.1744, 0.1289], ["B", 0.7014, 0.6641, 0.3979], ["O", 0.1075, 0.2523, 0.7107], ["O", 0.7866, 0.233, 0.8891], ["O", 0.648, 0.8042, 0.8969], ["O", 0.4938, 0.9037, 0.7342], ["Y", 0.4535, 0.5343, 0.93], ["O", 0.775, 0.4922, 0.7063], ["O", 0.9833, 0.271, 0.8696], ["O", 0.2714, 0.608, 0.9436], ["B", 0.2142, 0.18, 0.0144], ["O", 0.6283, 0.0487, 0.5963], ["O", 0.6413, 0.7164, 0.7097], ["B", 0.3072, 0.9442, 0.2858], ["O", 0.427, 0.7251, 0.9265], ["O", 0.3808, 0.4572, 0.1173], ["O", 0.1954, 0.1856, 0.3397], ["O", 0.0166, 0.9134, 0.8505], ["B", 0.9513, 0.1367, 0.6362], ["O", 0.5133, 0.0805, 0.2843], ["Y", 0.0894, 0.5511, 0.9619], ["B", 0.5698, 0.3075, 0.4794], ["O", 0.7768, 0.2683, 0.2521], ["O", 0.6974, 0.1291, 0.3648], ["O", 0.8873, 0.9813, 0.3235], ["O", 0.2623, 0.5678, 0.6563]]}, "run_times": ["r²SCAN and HSE06 on the channel's crystal in our DFT code (4 atoms): 11 s on 16 vCPUs (Intel Xeon).", "melt, quench and vibrations of the glass with PET-MAD, 6 runs (125 atoms): 1,434 to 1,742 s each on 4 vCPUs (Intel Xeon).", "r²SCAN relaxation of the glass in our DFT code, 6 runs (125 atoms): 213 to 490 s each on 16 vCPUs (AMD EPYC, Intel Xeon).", "levels of the glass in our DFT code, once with HSE06 and twice with dielectric-dependent PBE0, 6 runs (125 atoms): 249 to 910 s each on 16 vCPUs (AMD EPYC, Intel Xeon).", "melt and quench of the insulator on the channel with PET-MAD, 10 runs (302 atoms): 720 to 1,773 s each on 16 vCPUs (AMD EPYC, Intel Xeon).", "r²SCAN relaxation of the stack in our DFT code, 10 runs (392 atoms): 512 to 1,611 s each on 16 vCPUs (AMD EPYC, Intel Xeon)."]}